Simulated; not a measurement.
{"formula": "La4Sn5Ge2", "space_group": "P2/m", "property": "electric field gradients and quadrupole couplings", "method": {"name": "r²SCAN", "program": "dft", "known_error": "In our tests on 74 crystals, 83 quadrupole couplings of various elements lay typically 10% from the measured ones, and within 25% four times in five, though small ones can be far off."}, "notes": ["The gradients are for atoms at rest. Vzz is the tensor's principal value of largest size. A coupling is the size of eQVzz/h, for the isotope's tabulated quadrupole moment Q (Stone, IAEA, INDC(NDS)-0833, 2021). A site's number counts its element's sites in the structure's order.", "Spin–orbit coupling is left out, which can move the gradients at and beside Sn. In our tests it moved some heavy elements' by next to nothing, and Bi's in Bi₂Se₃ by over half."], "caution": "Some of these results are doubtful; see the notes after them.", "structure": {"cell": {"a": 7.693, "b": 4.556, "c": 8.988, "beta": 93.37}, "sites": [["La", "2m", 0.2637, 0, 0.6028], ["La", "2m", 0.2778, 0, 0.1382], ["Sn", "1b", 0, 0.5, 0], ["Sn", "2n", 0.0487, 0.5, 0.3419], ["Sn", "2n", 0.366, 0.5, 0.8703], ["Ge", "2n", 0.4114, 0.5, 0.3763]], "relaxed_in": "r²SCAN", "starting_structure": "a calculated one from the Alexandria database"}, "values": {"sites": {"La1": {"Vzz_1e21_V_per_m2": 2.06, "asymmetry": 0.57, "Vzz_axis": "at 44° to its shortest bond (to Ge)", "isotope": "139La", "quadrupole_coupling_size_MHz": 10.3, "highest_NQR_line_MHz": 2.13}, "La2": {"Vzz_1e21_V_per_m2": 2.87, "asymmetry": 0.75, "Vzz_axis": "at 82° to its shortest bond (to Ge)", "isotope": "139La", "quadrupole_coupling_size_MHz": 14.3, "highest_NQR_line_MHz": 2.88}, "Sn1": {"Vzz_1e21_V_per_m2": 25.6, "asymmetry": 0.67}, "Sn2": {"Vzz_1e21_V_per_m2": -17.6, "asymmetry": 0.39}, "Sn3": {"Vzz_1e21_V_per_m2": -19.0, "asymmetry": 0.56}, "Ge": {"Vzz_1e21_V_per_m2": -10.3, "asymmetry": 0.28, "isotope": "73Ge", "quadrupole_coupling_size_MHz": 48.9, "highest_NQR_line_MHz": 8.1}}}, "ground_state": {"method": "r²SCAN", "program": "dft", "energy_above_hull_meV_per_atom": 10, "magnetic_order": "none"}, "notes_on_the_results": {"notes": ["At Sn1, Sn2, Sn3 and Ge, a coarser mesh of k-points may change the gradient by up to a quarter, or by 0.04 × 10²¹ V/m² where it is small."]}, "run_times": {"this_property": ["r²SCAN single point with electric field gradients, 2 runs (11 atoms): 14 s (280 k-points) and 27 s (600 k-points) on 16 vCPUs (AMD EPYC)."]}}